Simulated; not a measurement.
{"formula": "LaCoGe3", "space_group": "I4mm", "property": "a calculation that gave no result", "of": "the elastic constants, and the bulk, shear and Young's moduli, in a hybrid", "method": {"name": "small strains in a hybrid, starting from the crystal as relaxed in r²SCAN0", "program": "dft", "in_general": "The crystal is strained slightly along each independent direction, in the hybrid that relaxed it and its own magnetic order. Each cell's atoms are relaxed on a coarse k-mesh, and r²SCAN's change of stress on a fine one corrects for that, except in a magnetic or correlated insulator, or where a strain nearly closes r²SCAN's gap. The moduli are Hill's means at 0 K. The DFT code relaxes the crystal and each strained cell's atoms, and gives the stresses. Our own scripts combine them and fit the constants."}, "notes": ["Its times may leave out other runs that it had begun."], "structure": {"cell": {"a": 4.343, "c": 9.758}, "sites": [["La", "2a", 0, 0, 0], ["Co", "2a", 0, 0, 0.3361], ["Ge", "2a", 0, 0, 0.5695], ["Ge", "4b", 0, 0.5, 0.2417]], "relaxed_in": "r²SCAN0", "starting_structure": "a measured one from the Crystallography Open Database"}, "notes_on_the_results": {"notes": ["The electrons did not reach self-consistency."]}, "run_times": {"this_calculation": ["r²SCAN relaxation in a fixed cell for the elastic constants, 10 runs (5 atoms, 16×16×16 k-mesh, spin-polarised): from 2.3 min (4 steps) to 16 min (6 steps) on 16 vCPUs, summing to 79 min.", "r²SCAN0 relaxation in a fixed cell for the elastic constants (5 atoms, 147 k-points, spin-polarised, 3 steps): 5.6 min on 16 vCPUs (AMD EPYC).", "r²SCAN0 relaxation in a fixed cell for the elastic constants, with its SCF unconverged, 3 runs (5 atoms, 147 k-points, spin-polarised): 80 s to 2.3 min each on 16 vCPUs (Intel Xeon), summing to 5.3 min.", "Together these used 24 vCPU-hours."]}}